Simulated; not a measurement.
{"formula": "Ce4O4Br3Cl", "space_group": "Amm2", "property": "magnetic ordering temperature, exchange couplings and magnons", "method": {"name": "r²SCAN linear response, with a classical Monte Carlo", "program": "The DFT code and UppASD 6.0.2", "known_error": "Our tests had too few crystals with such spins to give its error."}, "notes": ["These values belong to the calculated collinear order, which may well not be the real one, and another order would have others.", "The spins are turned slightly, with all the electrons free to relax, and the energy is mapped on E = −Σ J e·e over pairs of unit vectors, so a positive J favours parallel spins.", "The response is on a k-mesh of 128 points, with 132 empty bands and a smearing of 0.05 eV.", "The Curie–Weiss temperature is much rougher than an ordering temperature, and can have the wrong sign where couplings compete.", "With the same couplings, quantum spins S would have mean-field and Curie–Weiss temperatures (S + 1)/S times as large as these classical ones.", "An element's sites are numbered as they come in the structure.", "The remaining notes are on the crystal's structure and ground state.", "r²SCAN leaves the 4f electron of trivalent Ce at the Fermi level, which can make an insulator a metal. A partly filled 4f shell has several states in r²SCAN, and a calculation can end in one that is up to 0.1 eV per atom above the lowest.", "Beside the open 4f shell of trivalent Ce, Eu or Yb, the gap in r²SCAN+rVV10 usually opens at the 4f levels, and was 4 to 8 times too narrow in our tests on five oxides.", "r²SCAN+rVV10 can choose the wrong magnetic order, or give one to a crystal that really has none."], "caution": "Some of these results are doubtful; see the notes after them.", "values": {"curie_temperature_K": null}, "structure": {"cell": {"a": 4.084, "b": 8.156, "c": 14.548}, "sites": [["Ce", "2a", 0, 0, 0], ["Ce", "2a", 0, 0, 0.4961], ["Ce", "4e", 0.5, 0.2463, 0.6615], ["O", "2b", 0.5, 0, 0.0816], ["O", "2b", 0.5, 0, 0.5756], ["O", "4d", 0, 0.2482, 0.5795], ["Br", "2a", 0, 0, 0.2619], ["Br", "4e", 0.5, 0.2414, 0.8947], ["Cl", "2a", 0, 0, 0.7514]], "relaxed_in": "r²SCAN+rVV10", "starting_structure": "a guess, made by putting other elements into another crystal's structure, and relaxing or resizing it with learned potentials"}, "ground_state": {"method": "r²SCAN+rVV10", "program": "dft", "energy_above_hull_meV_per_atom": 4, "magnetic_order": "ferromagnetic", "kind_of_order_is_decided_in_this_method": false}, "notes_on_the_results": {"notes": ["Because of the f moments of Ce, none of the figures below is given as a value.", "In this calculation it is an insulator, with a gap of 0.47 eV. That is judged on a k-mesh, between whose points so narrow a gap may close. Its spins are Ce1 1.00, Ce2 1.00 and Ce3 1.00 μB, with what they induce around them. Spin–orbit coupling is left out, and the functional describes the f moments of Ce badly, so what follows may be far from the truth.", "The chief couplings in meV, each with the first atom's number of such neighbours: Ce1–Ce3 +0.44 (4 at 3.74 Å), +0.03 (4 at 5.70 Å); Ce2–Ce3 +0.44 (4 at 3.74 Å), +0.03 (4 at 5.67 Å); Ce3–Ce3 −0.04 (1 at 4.02 Å), +0.05 (1 at 4.14 Å); Ce1–Ce2 +0.03 (2 at 4.08 Å); Ce1–Ce1 −0.04 (2 at 4.08 Å); Ce2–Ce2 −0.01 (2 at 4.08 Å).", "All of one atom's couplings add up to: Ce1 +1.91, Ce2 +2.00, Ce3 +1.97 meV. The model fades them out between 7 and 14 Å, and each sum is of the faded ones, though the chief couplings are given whole.", "In the model this order is stable against every small turn, so no spiral, canting or other order lies lower.", "In a classical Monte Carlo (UppASD) it orders at 4.8 K, against 7.6 K in mean field. The Curie–Weiss temperature is +7.6 K for these classical spins.", "Magnons, by UppASD's linear spin-wave theory without anisotropy: their band is 7.6 meV wide, and the stiffness D of ħω = Dq² is 7.9 meV Å², the geometric mean of three principal values that run from 6.3 to 9.0. That is an exchange stiffness A of 0.05 pJ/m.", "In our tests this response put near neighbours' couplings up to about 4 meV too far in favour of the order that it started from. With couplings as weak as these, that can decide whether the order is stable, and raise its temperature and its magnons' energies and speeds.", "The remaining notes are on the crystal's structure and ground state.", "The crystal's strongest bonds, judged by their lengths, formed layers before its relaxation, and now form a three-dimensional network.", "The magnetic order is undecided, since the runs disagree on how the lowest states rank.", "The magnetic order is in doubt, since the runs that ranked the orders may have filled the orbitals differently."]}, "run_times": {"this_property": ["r²SCAN single point (12 atoms, 64 k-points, spin-polarised, light settings): 4.8 min on 4 vCPUs (Intel Xeon).", "r²SCAN single point with exchange couplings, with its SCF unconverged (12 atoms, 128 k-points, spin-polarised): 3.9 min on 16 vCPUs (Intel Xeon).", "r²SCAN single point with exchange couplings (12 atoms, 128 k-points, spin-polarised): 13 min on 16 vCPUs (Intel Xeon).", "UppASD, classical Heisenberg Monte Carlo temperature scan with the model's ground state and spin waves (4 spins and 356 couplings per cell, supercells of some thousands of spins): 17 s on 16 vCPUs (Intel Xeon).", "Together these used 5.0 vCPU-hours."]}}